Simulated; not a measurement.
{"step": "cyclo[CH(SiH)CHCHCHCH]* → cyclo[CH(Si)CHCHCHCH]* + H*", "face": "CoSi₂(111)", "about": "Part of a network of reactions for the thermal atomic layer deposition of CoSi2 on itself. The slab was cut from the crystal at rev-vdW-DF2's lattice (a = 5.349 Å), and is 10.7 Å thick, with its lowest 50% of atoms held and Si outermost. In rev-vdW-DF2 it had the lowest surface energy of 18 endings of 9 low-index faces that aren't polar, each in its smallest cell, at chemical potentials midway between those of the film's equilibria with its two neighbouring solids. In rev-vdW-DF2's tests of this slab with Cl, CO and an adatom, a finer k-mesh than the energies' moved an energy of adsorption by up to 0.02 eV (1.6%), a wider cell (where the site was the same) by 0.01 eV (1.2%), and more held layers by 0.09 eV (7.5%), where the percentages are of those energies' mean size.", "method": "Plane-wave PAW DFT in our DFT code. rev-vdW-DF2 made the structures and vibrations, from starts that learned potentials proposed, and r²SCAN+rVV10, optB88-vdW and RPBE are single points on those structures. optB88-vdW is close kin to rev-vdW-DF2, so their agreement shows little, and RPBE has no dispersion, so it binds large fragments too weakly. A star marks what is adsorbed. Each fragment is alone in its cell on a clean face, where a film that grows is crowded and rough. Energies are electronic, with no zero-point energy unless they say so. The slab is Co36Si72, with its lowest 54 atoms held, in a cell of 1.12 nm² by 27.5 Å, with a dipole correction. Its k-mesh is 2×2 shifted for structures and 3×3 shifted for energies, which are extrapolated from a Gaussian smearing of 0.2 eV. Each energy had a search for lower electronic states. rev-vdW-DF2's also tested for a magnet, and the other methods have spin only where it found one. Wavenumbers are with the slab held still, so by the reduced mass the stretch of a bond to one of its atoms is too low, by up to about half where that atom is much the lighter. Reactants and products are each at their lowest found, and apart, from runs that aren't among those timed here. Atoms count as bonded within 1.22 times the sum of their covalent radii plus 0.1 Å, and hollows of different stacking aren't told apart.", "search": "The learned potential PET-MAD began 18 scans and 40 guesses with the bonds half made, and refined the lowest, which it also tried at 24 other places. Another learned potential climbed from 32 copies of the lowest tops. DFT tried 3 of the lowest paths, and a lower one may exist. Moves between sites and conformers are taken to be faster than the step. One calculator jumped between all these structures, which is the likely cause of any warning on its trajectory's energy.", "known_errors": ["Against 15 barriers of small molecules on Ru, Rh, Ir and NiAl, derived from measurements (three are those of functionals that match molecular beams, one of them RPBE), the mean absolute error was 0.41 eV (46% of the mean size) in rev-vdW-DF2, 0.50 (55%) in r²SCAN+rVV10, 0.35 (39%) in optB88-vdW and 0.16 (18%) in RPBE. On average rev-vdW-DF2 put the 7 from the gas 0.56 eV (77%) too low, the 5 splittings on the surface 0.29 eV (31%) too low and the 3 recombinations 0.28 eV (22%) too high. In rev-vdW-DF2, 29 differences between them of over 0.2 eV (0.87 on average) were 58% off, and 86% had the right sign. So rev-vdW-DF2 missed our pass mark (0.2 eV and 25%, with differences under 50% off and 85% right in sign). RPBE met it. Trends between faces are barely tested. No measured case had a halogen, a precursor or a large ligand, or was on Mo or a silicide.", "A random 162 steps were searched again on PET-MAD alone, about three times as hard and from another seed. In rev-vdW-DF2 its top was over 0.1 eV lower (about 14% of a typical barrier) in 24, and that much higher in 11. Only 10 of the lower ones were converged saddles that lead to the products, and those were at most 0.5 eV lower.", "As a test of the program alone, VASP made r²SCAN+rVV10 single points on the same structures for 1099 steps of smaller fragments without spin. Its barriers differed from our DFT code's by a mean 0.004 eV (0.6% of their mean size), and by at most 0.03."], "outcome": "The top is a saddle that was converged on DFT's forces, with a negative curvature along its mode. DFT relaxations from its two sides gave the structures before and after it. Those could stop at 0.05 eV/Å, so either may be a shelf and no true minimum.", "top_above_the_reactants_eV": {"rev-vdW-DF2": 0.88, "r²SCAN+rVV10": 0.91, "optB88-vdW": 0.92, "RPBE": 1.0, "range": "0.12 eV, 13% of their mean size (0.04 eV without RPBE)"}, "reaction_energy_eV": {"rev-vdW-DF2": -0.17, "r²SCAN+rVV10": -0.39, "optB88-vdW": -0.01, "RPBE": -0.43, "range": "0.42 eV, 168% of their mean size (0.38 eV without RPBE)", "signs": "too near zero to tell"}, "rates": {"about": "By transition-state theory, at kT/h over the highest in free energy of the top and the two sides, with no tunnelling, diffusion or count of equivalent paths. Where two fragments meet, a constant is per site, and is to be multiplied by both coverages. The adsorbate's atoms vibrate harmonically on a rigid slab, with imaginary modes and those under 50 cm⁻¹ raised to that, which understates the entropy of what is loosely bound.", "°C": [200, 300, 400], "forward": {"rev-vdW-DF2_zero_point_change_to_the_top_eV": -0.07, "rev-vdW-DF2_prefactor_over_the_top_at_300_°C_per_s": "3.0e+12", "log10_rate_constant_per_s": {"rev-vdW-DF2": [3.7, 5.3, 6.4], "r²SCAN+rVV10": [3.4, 5.1, 6.2], "optB88-vdW": [3.3, 4.9, 6.1], "RPBE": [2.4, 4.2, 5.5], "range": [1.3, 1.1, 0.9], "range_without_RPBE": [0.4, 0.4, 0.3]}}, "backward": {"rev-vdW-DF2_zero_point_change_to_the_top_eV": -0.04, "rev-vdW-DF2_prefactor_over_the_top_at_300_°C_per_s": "5.1e+12", "log10_rate_constant_per_s": {"rev-vdW-DF2": [1.8, 3.8, 5.1], "r²SCAN+rVV10": [-0.8, 1.6, 3.3], "optB88-vdW": [3.0, 4.8, 6.0], "RPBE": [-2.2, 0.4, 2.3], "range": [5.2, 4.4, 3.7], "range_without_RPBE": [3.8, 3.2, 2.7]}}}, "in_rev-vdW-DF2": {"apart": {"cyclo[CH(SiH)CHCHCHCH]*": "Si to 1 Co and 2 Si", "H*": "H to 1 Co and 1 Si", "cyclo[CH(Si)CHCHCHCH]*": "Si to 3 Co and 4 Si"}, "along_the_path": {"before": {"eV_against_the_top_on_the_structures_mesh": -0.88, "parting_Si1–H2_Å": 1.5, "bonded": "Si to 1 Co and 2 Si"}, "top": {"eV_against_the_top_on_the_structures_mesh": 0.0, "parting_Si1–H2_Å": 2.74, "bonded": "Si to 1 Co and 2 Si; H to 1 Si; C to 1 Si"}, "after": {"eV_against_the_top_on_the_structures_mesh": -0.52, "parting_Si1–H2_Å": 3.24, "bonded": "Si to 1 Co and 2 Si; H to 1 Co and 1 Si"}}, "at_the_top": {"bonds_to_the_slab_Å": {"Si1–Co(s)": [2.21], "Si1–Si(s)": [2.36, 2.62], "H2–Si(s)": [1.52], "C7–Si(s)": [2.16]}, "own_bonds_Å": {"Si1–C3": 2.08, "C3–C5": 1.43, "C5–C7": 1.43, "C7–C9": 1.46, "C3–C11": 1.47, "C9–C11": 1.36}, "bader_charge_e": -0.57, "bader_charges_e": {"Si1": 0.55, "C3": -0.39, "C5": -0.07, "C7": -0.33, "C9": -0.03, "C11": -0.05}, "work_function_eV": {"clean": 5.15, "with_it": 4.31}, "d_band_centre_of_the_bonded_atoms_when_clean_eV": -1.26, "largest_move_of_a_slab_atom_Å": 0.15, "wavenumbers_cm-1": "53i 69 90 96 153 173 196 211 263 378 552 567 579 719 760 795 798 830 882 895 959 980 1027 1035 1087 1227 1311 1315 1370 1495 1935 3056 3078 3121 3127 3145", "structure_Å": "Si1 0.00 0.00 1.52; H2 -2.70 -0.42 1.54; C3 0.03 1.19 3.23; H4 0.47 0.51 3.96; C5 0.77 2.26 2.64; H6 1.85 2.28 2.50; C7 -0.15 3.27 2.21; H8 0.16 4.32 2.11; C9 -1.46 2.87 2.71; H10 -2.37 3.45 2.57; C11 -1.37 1.64 3.30; H12 -2.19 1.05 3.71; Co(s) -0.26 0.69 -0.56; Si(s) -2.16 -0.51 0.12; Si(s) 1.78 -0.49 0.06; Si(s) -0.18 2.88 0.08"}}, "run_times": ["a search for a fragment's poses with the learned potential PET-MAD (120 atoms): 1,250 s on 16 vCPUs (AMD EPYC).", "a search for a step's saddles with the learned potential PET-MAD (120 atoms): 1,625 s on 16 vCPUs (AMD EPYC).", "rev-vdW-DF2 search for a saddle and its ends in our DFT code, with the learned potential PET-MAD choosing the steps, 2 runs (120 atoms): 244 to 1,270 s each on 16 vCPUs (AMD EPYC).", "rev-vdW-DF2 relaxation of a slab in our DFT code (108 atoms): 32 s on 16 vCPUs (AMD EPYC).", "rev-vdW-DF2 single point on a slab in our DFT code, with a search for lower electronic states, 3 runs (108 to 120 atoms): 19 to 417 s each on 16 vCPUs (AMD EPYC).", "r²SCAN+rVV10 single point on a slab in our DFT code, with a search for lower electronic states, 2 runs (108 to 120 atoms): 115 to 199 s each on 16 vCPUs (AMD EPYC).", "optB88-vdW single point on a slab in our DFT code, with a search for lower electronic states, 2 runs (108 to 120 atoms): 45 to 79 s each on 16 vCPUs (AMD EPYC).", "RPBE single point on a slab in our DFT code, with a search for lower electronic states, 2 runs (108 to 120 atoms): 34 to 55 s each on 16 vCPUs (AMD EPYC).", "searches for saddles and their ends with a learned potential, and not DFT (120 atoms): 32 s on one shared H100.", "rev-vdW-DF2 force constants of an adsorbate by finite differences in our DFT code, 2 runs (120 atoms): 678 to 914 s each on 16 vCPUs (AMD EPYC)."]}